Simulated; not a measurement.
{"formula": "NbVCAs", "space_group": "P6_3mc", "property": "optical response and colour of a metal", "method": {"name": "r²SCAN", "program": "dft", "known_error": "In our tests on 21 metals, its reflectance near 633 nm missed the measured one by 4 percentage points in the median, but by 19 to 28 in copper, TiN and AuAl₂, and in an earlier test by 38 in VN."}, "notes": ["The spectrum is that of independent particles, without local fields or spin–orbit coupling. The free electrons' damping isn't calculated, but taken as 0.1 eV. The transitions between bands are smeared by 0.1 eV, and their lifetimes, which would smooth peaks and dips, are left out.", "A reflectance is a flat surface's at normal incidence, and the colour is that of its mirror reflection in daylight. They and ε are means over polarisations. The film is free-standing and has that mean ε, and the sunlight is AM1.5G. The sphere is far smaller than the wavelength, and a value for a range is a mean over photon energy. The dip is the lowest clear local minimum from 390 to 750 nm, and its place is only rough.", "The lowest plasmon is taken as the first energy at which ε₁ rises through zero with an ε₂ under 2, or under 5 if that zero is sharp. The strongest peak of energy loss can lie far higher. Over 8 eV ε₁ often grazes zero, so the plasmon can be many eV wide, and another zero could have counted. Its energy hasn't been tested against measurement."], "values": {"unscreened_plasma_energy_of_free_electrons_eV": 4.4, "least_unscreened_plasma_energy_over_polarisations_eV": 4.07, "polarisation_of_plasmon_and_onset": "along c", "lowest_plasmon_eV": 21.14, "interband_onset_eV": null, "reflectance_percent": {"450 nm": 47, "550 nm": 52, "633 nm": 56, "650 nm": 56}, "permittivity_at_633_nm": {"ε1": -0.48, "ε2": 22}, "dip_in_reflectance": {"wavelength_nm": 390, "reflectance_percent": 43}, "interband_ε2": {"0.5 eV": 28, "0.75 eV": 50, "1 eV": 44, "1.25 eV": 32, "1.5 eV": 28, "2 eV": 22, "3 eV": 12, "5 eV": 12}, "plasmonic_quality_−ε1/ε2_at_633_nm": 0.02, "colour_CIELAB": {"L*": 77, "a*": 2, "b*": 6, "C*": 6}, "sunlight_absorbed_by_an_opaque_piece_percent": 43, "daylight_through_a_10_nm_film_percent": 24, "width_of_hyperbolic_range_eV": 0.0, "absorption_of_a_small_sphere_in_water_um2_per_um3": {"400 to 700 nm": 14, "700 to 1350 nm": 4.7}, "mean_interband_ε2_from_800_to_2500_nm": 38}, "structure": {"cell": {"a": 3.237, "c": 11.537}, "sites": [["Nb", "2b", "1/3", "2/3", 0], ["V", "2b", "1/3", "2/3", 0.3139], ["C", "2a", 0, 0, 0.3977], ["As", "2b", "1/3", "2/3", 0.6646]], "relaxed_in": "r²SCAN", "starting_structure": "a calculated one from the Open Quantum Materials Database"}, "ground_state": {"method": "r²SCAN", "program": "dft", "energy_above_hull_meV_per_atom": 44, "magnetic_order": "none"}, "notes_on_the_results": {"notes": ["The free electrons' plasma energy is 4.40 eV (4.1 across c and 5.0 along c). The plasmon is given for light polarised along c, where the crystal conducts best. That polarisation's ε₁ first rises through zero at 0.61 eV, but with an ε₂ of 40 that is too damped to count as a plasmon. The lowest zero that is sharp, or has little loss, is the plasmon at 21.14 eV.", "Up to 8 eV, the mean ε₂ of the transitions between bands has local peaks of 52 at 0.8 eV and 19 at 3.8 eV. For light polarised along c, the ε₂ of the transitions between bands is already over 1 at 0.3 eV, the lowest energy that is looked at, so no onset is given. A clear window, in which it stays under 1 just above the plasmon, is looked for only where the plasmon lies under 5 eV.", "At 633 nm, by axis, ε is 3.3 + 21i across c and −8.0 + 26i along c. Depending on the polarisation, it reflects 52% across c and 64% along c, a contrast of 12 points.", "The absorption of a small sphere of it in water has no strong, clear peak between 0.5 and 5 eV, but rises to 42 μm² per μm³ by 5 eV. The sphere's plasmon needs ε₁ near −3.5 and a small ε₂.", "From 1.27 eV to 3.24 eV, ε₁ is negative for one polarisation and positive for another, and that is the widest of several such stretches. But to count as hyperbolic it has to be larger in size than ε₂ in both, and no such range is 0.05 eV wide. Within that stretch it comes nearest at 2.84 eV, where ε is 6.7 + 13i across c and −5.8 + 13i along c."]}, "run_times": {"this_property": ["r²SCAN single point with independent-particle optics (8 atoms, 676 k-points, 102 bands, k·p interpolation between the k-points): 71 s on 4 vCPUs (AMD EPYC)."]}}